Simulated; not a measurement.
{"material": "amorphous Ho₀.₉Ga₀.₁O₁.₅ on GaN", "family": "amorphous insulators on GaN and silicon carbide", "design": {"channel": "GaN", "host": "Ho", "guest": "Ga", "share": 0.1, "nitrogen": 0}, "what": "one cell of amorphous Ho₀.₉Ga₀.₁O₁.₅", "formula": "Ga4Ho36O60", "method": "Quenched from the melt with the learned potential PET-MAD, which also gave the vibrations, and relaxed with its cell in r²SCAN (our DFT code). The gap with vibrations is from one snapshot, so its difference from the gap at rest is noisy. A gap is at Γ. It passes over one filled level for every 20 anions, and up to as many empty ones that are spread over fewer than ten atoms. The optical permittivity is from r²SCAN in VASP.", "check_against_measurements": {"summary": "Barriers for holes were compared with 18 photoemission values from three groups, mostly of simple oxides on GaN. A change of insulator within one group's values was 0.63 eV off, against 1.03 eV for predicting no change, but among the metal oxides alone it was hardly better than predicting no change. Barriers for electrons failed the same check (1.6 eV off, no better than no change), and oxynitrides, the interface's own dipole and the other properties are unchecked.", "properties": {"barrier for holes": {"bar": "missed, with an error in a change of 0.63 eV, where 0.5 was allowed and predicting no change gives 1.03", "least_change_taken_as_resolved": "0.65 eV"}}, "failed": {"barrier for electrons": "an error in a change of 1.63 eV, against a bar of 0.50 and 1.60 for predicting no change"}}, "known_limit": "Against 12 measured cases on GaN and SiC, ten of this method's conduction edges were within about 0.8 eV, as often high as low. MgO's was about 3 eV too low, and that of an oxide of Al and Ti 1.5 eV too high. So a change in the barrier for electrons between insulators was no better than predicting none. Where our DFT code holds a lanthanide's 4f shell in the core, it uses pslibrary's PAW files with an added f projector. That projector was set by agreement with VASP, so a repeat in VASP isn't wholly independent.", "caveats": ["The learned potential treated Ho as Y. DFT has Ho with its 4f shell in the core, so the edges leave out any 4f levels.", "By our own rule, a cell is partly crystallised if its cations' strongest Bragg peak is over half a perfect crystal's. Glassy ones have 0.15 to 0.4 of it, and some lie between.", "The hybrid's gaps of these glasses can miss those of real films by about 2 eV either way. Silica's is 9.9 eV against a measured 8.9 (Afanas'ev and Stesmans, 2000), and MgO's barriers on GaN are 2.3 eV for holes and 0.1 for electrons, against a measured 1.2 and 2.8 (Supardan and colleagues, 2019)."], "quench_ps": 13.8, "partly_crystallised": true, "density_g_cm3": 8.218, "optical_permittivity_zz": 3.757, "gap_ev": {"r2scan": 3.857, "hse06": 4.853, "dielectric_dependent_pbe0": 5.729, "dielectric_dependent_pbe0_with_vibrations": 5.452}, "cations": {"Ga": {"anions_around": 4.25, "median_bond_angstrom": 1.854}, "Ho": {"anions_around": 6.056, "median_bond_angstrom": 2.269}}, "largest_force_left_ev_angstrom": 0.023, "structure_from_learned_potential": {"lattice_angstrom": [[11.408, 0.0, 0.0], [0.0, 11.408, 0.0], [0.0, 0.0, 11.408]], "sites_fractional": [["Ho", 0.099, 0.531, 0.5446], ["Ho", 0.3824, 0.4381, 0.1172], ["O", 0.2191, 0.7305, 0.3767], ["Ga", 0.221, 0.0829, 0.5306], ["Ho", 0.6035, 0.6438, 0.1944], ["O", 0.2243, 0.5296, 0.0783], ["Ho", 0.7212, 0.1589, 0.3431], ["Ho", 0.5332, 0.9904, 0.0282], ["O", 0.2181, 0.4926, 0.3857], ["O", 0.4851, 0.4881, 0.2777], ["Ho", 0.1236, 0.3363, 0.3217], ["O", 0.1777, 0.6904, 0.6319], ["Ho", 0.8704, 0.7763, 0.2793], ["Ho", 0.2411, 0.1515, 0.0923], ["O", 0.5393, 0.3829, 0.0168], ["O", 0.7856, 0.6017, 0.2465], ["O", 0.4681, 0.9515, 0.2076], ["Ho", 0.3016, 0.8757, 0.2819], ["O", 0.7211, 0.6334, 0.0164], ["O", 0.5635, 0.1939, 0.2288], ["Ho", 0.6265, 0.3908, 0.5984], ["Ho", 0.5165, 0.0706, 0.5707], ["Ho", 0.8493, 0.4701, 0.3667], ["O", 0.7301, 0.5241, 0.5113], ["O", 0.9987, 0.709, 0.1518], ["O", 0.6917, 0.8202, 0.2324], ["O", 0.9954, 0.5644, 0.9251], ["O", 0.4743, 0.6122, 0.0553], ["Ho", 0.7731, 0.766, 0.8866], ["O", 0.3631, 0.1521, 0.476], ["Ho", 0.3432, 0.7191, 0.9668], ["O", 0.4143, 0.9269, 0.644], ["Ga", 0.3135, 0.6069, 0.7055], ["O", 0.9038, 0.0773, 0.6849], ["Ga", 0.8203, 0.999, 0.0608], ["Ho", 0.1671, 0.4474, 0.9064], ["Ho", 0.8823, 0.4406, 0.8178], ["Ho", 0.0887, 0.815, 0.5087], ["O", 0.0281, 0.3179, 0.8647], ["Ho", 0.8094, 0.9492, 0.5784], ["O", 0.6085, 0.2321, 0.4861], ["O", 0.6371, 0.9783, 0.4324], ["Ho", 0.5845, 0.5309, 0.8989], ["Ho", 0.0645, 0.7063, 0.7986], ["Ho", 0.0916, 0.8719, 0.0585], ["Ho", 0.0175, 0.0425, 0.3022], ["O", 0.1699, 0.9765, 0.4224], ["O", 0.7554, 0.3362, 0.2779], ["O", 0.9494, 0.8317, 0.9101], ["O", 0.8017, 0.3089, 0.6902], ["O", 0.0645, 0.205, 0.1916], ["O", 0.236, 0.4574, 0.6892], ["O", 0.8757, 0.0786, 0.9253], ["O", 0.442, 0.4088, 0.5128], ["O", 0.0088, 0.4666, 0.2284], ["O", 0.7416, 0.5803, 0.7819], ["O", 0.6204, 0.1549, 0.9491], ["Ho", 0.3893, 0.5926, 0.4189], ["Ho", 0.4597, 0.2514, 0.8889], ["O", 0.9283, 0.8972, 0.4179], ["O", 0.2451, 0.7716, 0.1294], ["Ho", 0.5178, 0.7843, 0.7026], ["O", 0.451, 0.636, 0.8123], ["O", 0.4594, 0.8665, 0.8897], ["O", 0.1856, 0.8584, 0.8781], ["O", 0.2962, 0.3186, 0.9736], ["Ho", 0.9672, 0.2194, 0.0218], ["Ho", 0.1467, 0.6179, 0.2289], ["O", 0.7071, 0.9101, 0.9922], ["O", 0.8948, 0.1369, 0.4325], ["O", 0.9316, 0.9351, 0.1624], ["O", 0.8282, 0.3716, 0.0012], ["O", 0.2293, 0.6201, 0.85], ["O", 0.9724, 0.5552, 0.6886], ["O", 0.9903, 0.3882, 0.4702], ["O", 0.3773, 0.0848, 0.9703], ["O", 0.4211, 0.6569, 0.592], ["O", 0.1068, 0.08, 0.9672], ["Ho", 0.9583, 0.2325, 0.5804], ["Ho", 0.6793, 0.2833, 0.1028], ["O", 0.7131, 0.7987, 0.68], ["O", 0.1795, 0.9918, 0.1888], ["O", 0.803, 0.1325, 0.1508], ["O", 0.1694, 0.0257, 0.6741], ["Ho", 0.3221, 0.3059, 0.6144], ["O", 0.5421, 0.3815, 0.7684], ["Ho", 0.4576, 0.2894, 0.3526], ["Ho", 0.0237, 0.9928, 0.8094], ["Ho", 0.7498, 0.1505, 0.7976], ["Ga", 0.5725, 0.8852, 0.3154], ["O", 0.4806, 0.748, 0.3333], ["O", 0.1512, 0.2329, 0.5237], ["O", 0.9589, 0.825, 0.6622], ["O", 0.6657, 0.0394, 0.6805], ["Ho", 0.8262, 0.6515, 0.6116], ["O", 0.3006, 0.2901, 0.2328], ["O", 0.9658, 0.6533, 0.4497], ["Ho", 0.3199, 0.9902, 0.8024], ["Ho", 0.8925, 0.548, 0.0884], ["O", 0.3991, 0.1671, 0.7223]]}, "structure_after_r2scan": {"lattice_angstrom": [[11.341, -0.451, 0.131], [-0.451, 11.534, 0.083], [0.131, 0.083, 11.105]], "sites_fractional": [["Ho", 0.1007, 0.5358, 0.5418], ["Ho", 0.3861, 0.4404, 0.116], ["O", 0.2067, 0.738, 0.3707], ["Ga", 0.2125, 0.0964, 0.5275], ["Ho", 0.6134, 0.6371, 0.1919], ["O", 0.2412, 0.5407, 0.0731], ["Ho", 0.7078, 0.1527, 0.3421], ["Ho", 0.5267, 0.9957, 0.0319], ["O", 0.2244, 0.5006, 0.3813], ["O", 0.4955, 0.483, 0.275], ["Ho", 0.122, 0.34, 0.3171], ["O", 0.1763, 0.6946, 0.6308], ["Ho", 0.8807, 0.7706, 0.2789], ["Ho", 0.234, 0.16, 0.0946], ["O", 0.5482, 0.3876, 0.0173], ["O", 0.791, 0.5959, 0.2406], ["O", 0.4787, 0.9403, 0.215], ["Ho", 0.2973, 0.8859, 0.283], ["O", 0.7329, 0.6297, 0.9955], ["O", 0.5516, 0.1954, 0.2315], ["Ho", 0.6426, 0.3913, 0.6126], ["Ho", 0.5078, 0.076, 0.5753], ["Ho", 0.8565, 0.4687, 0.3634], ["O", 0.7338, 0.5193, 0.5017], ["O", 0.0068, 0.7124, 0.1471], ["O", 0.7063, 0.8151, 0.2355], ["O", 0.0083, 0.5555, 0.9209], ["O", 0.4849, 0.6121, 0.0515], ["Ho", 0.7698, 0.7829, 0.8854], ["O", 0.3541, 0.1843, 0.4991], ["Ho", 0.3539, 0.7142, 0.9751], ["O", 0.3939, 0.9318, 0.6432], ["Ga", 0.3143, 0.624, 0.7007], ["O", 0.8932, 0.0626, 0.6848], ["Ga", 0.8153, 0.9911, 0.0734], ["Ho", 0.1724, 0.4538, 0.9011], ["Ho", 0.8861, 0.4271, 0.8147], ["Ho", 0.0872, 0.8102, 0.5087], ["O", 0.032, 0.3171, 0.8604], ["Ho", 0.8009, 0.9432, 0.5665], ["O", 0.6069, 0.2339, 0.4912], ["O", 0.6289, 0.9702, 0.4378], ["Ho", 0.5823, 0.5345, 0.8865], ["Ho", 0.0648, 0.7101, 0.8011], ["Ho", 0.0934, 0.881, 0.0586], ["Ho", 0.0253, 0.047, 0.3196], ["O", 0.1828, 0.9695, 0.4331], ["O", 0.7623, 0.3282, 0.2788], ["O", 0.945, 0.8328, 0.9196], ["O", 0.795, 0.2869, 0.6952], ["O", 0.0601, 0.2065, 0.1886], ["O", 0.2396, 0.4647, 0.6844], ["O", 0.8725, 0.0728, 0.9275], ["O", 0.462, 0.4204, 0.5177], ["O", 0.0126, 0.4712, 0.2229], ["O", 0.7304, 0.5241, 0.7535], ["O", 0.6197, 0.1597, 0.9498], ["Ho", 0.4047, 0.5811, 0.424], ["Ho", 0.4627, 0.2507, 0.9023], ["O", 0.9323, 0.8907, 0.4222], ["O", 0.2491, 0.7866, 0.123], ["Ho", 0.5184, 0.812, 0.7044], ["O", 0.4629, 0.6527, 0.8109], ["O", 0.4497, 0.8791, 0.8915], ["O", 0.1697, 0.8723, 0.8672], ["O", 0.2967, 0.3242, 0.9706], ["Ho", 0.9637, 0.2167, 0.0209], ["Ho", 0.1525, 0.6244, 0.2232], ["O", 0.6948, 0.9119, 0.9916], ["O", 0.8639, 0.1114, 0.4425], ["O", 0.9336, 0.9395, 0.1671], ["O", 0.8377, 0.3684, 0.0048], ["O", 0.2334, 0.6343, 0.8479], ["O", 0.9703, 0.5557, 0.6874], ["O", 0.9915, 0.3844, 0.4745], ["O", 0.3725, 0.0876, 0.9825], ["O", 0.4231, 0.68, 0.5854], ["O", 0.1026, 0.0816, 0.9709], ["Ho", 0.947, 0.2184, 0.5719], ["Ho", 0.6804, 0.284, 0.1036], ["O", 0.7134, 0.7829, 0.6868], ["O", 0.1796, 0.9988, 0.1971], ["O", 0.7842, 0.1255, 0.1509], ["O", 0.1689, 0.0725, 0.6867], ["Ho", 0.3574, 0.3251, 0.6478], ["O", 0.504, 0.3902, 0.7626], ["Ho", 0.4614, 0.2986, 0.3574], ["Ho", 0.0211, 0.9961, 0.8106], ["Ho", 0.7426, 0.1244, 0.7988], ["Ga", 0.5803, 0.8701, 0.3164], ["O", 0.4954, 0.7259, 0.3261], ["O", 0.1037, 0.1872, 0.4528], ["O", 0.9599, 0.8161, 0.6684], ["O", 0.645, 0.0075, 0.6857], ["Ho", 0.8263, 0.6435, 0.6135], ["O", 0.3004, 0.2964, 0.237], ["O", 0.9662, 0.648, 0.4468], ["Ho", 0.3153, 0.9977, 0.8063], ["Ho", 0.8976, 0.5492, 0.0808], ["O", 0.426, 0.1634, 0.7326]]}, "run_times": ["r²SCAN and HSE06 on the channel's crystal in our DFT code (4 atoms): 11 s on 16 vCPUs (Intel Xeon).", "melt, quench and vibrations of the glass with PET-MAD, 6 runs (100 atoms): 1,534 to 1,810 s each on 4 vCPUs (AMD EPYC).", "r²SCAN relaxation of the glass in our DFT code, 6 runs (100 atoms): 187 to 495 s each on 16 vCPUs (AMD EPYC, Intel Xeon).", "levels of the glass in our DFT code, once with HSE06 and twice with dielectric-dependent PBE0, 6 runs (100 atoms): 275 to 605 s each on 16 vCPUs (AMD EPYC, Intel Xeon).", "melt and quench of the insulator on the channel with PET-MAD, 10 runs (282 atoms): 1,036 to 2,032 s each on 16 vCPUs (AMD EPYC, Intel Xeon).", "r²SCAN relaxation of the stack in our DFT code, 10 runs (372 atoms): 515 to 974 s each on 16 vCPUs (Intel Xeon)."]}